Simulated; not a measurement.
{"material": "amorphous C₈₅Si₁₅ at 2.015 g/cm³", "family": "covalent amorphous films", "design": {"base": "C", "second": "Si", "second_percent": 15, "third": null, "third_percent": 0, "fourth": null, "fourth_percent": 0, "packing": 66}, "nominal_atomic_percent": {"C": 85.0, "Si": 15.0}, "method": "One cell of this glass, which learned potentials quenched from the melt and DFT then relaxed. One cell's values scatter about the glass's. Springs hindered gas molecules from forming while it was hot, and where there is Si they also hinder any O from bonding to C or H. The density is an input. So fast a quench leaves far more dangling bonds than a real film has, and the composition may really crystallise or unmix. VASP then calculated the cells in r²SCAN+rVV10 at one k-point, without spin. A cell counts as relaxed if no force is over 0.15 eV/Å. A learned potential proposes how the ions follow a strain or a field, and directions in which it slides are pinned. That can leave one cell's modulus a fifth too high. The moduli are Voigt's averages, an upper bound. Neighbours are counted within 0.4 Å of the sum of their covalent radii but not across four-membered rings, and their means are over the atoms other than hydrogen. The mean bond length averages each kind of bond's median, and leaves out bonds to hydrogen. The formation energy is from the elements' crystals and molecules, whose runs had their own cutoff and k-meshes, with no correction. The electrons' responses are plain r²SCAN's. The spectrum is of independent electrons on a finer mesh, with the empty bands raised by HSE06's shift. The index is at 633 nm, from ε∞ in a finite field, with that spectrum's dispersion. A defect's absorption can pull a cell's index below √ε∞.", "check_against_measurements": {"summary": "Against measurements on deposited films, at their measured densities, this method's mean error, and its root-mean-square error in a change, were: Young's modulus 15% high and 31% (9 cases, and 4 with no value); index 31% high and 76% (10 cases, and 7 with no value); dielectric constant κ 4% low and 23% (13 cases, and 1 with no value). Over amorphous materials of all sorts, they were 1% high and 2% for 50 bond lengths, and 1% high and 13% for 53 coordination numbers. The index did no better than predicting no change. No formation energy or thermal conductivity was compared.", "properties": {"Young's modulus": {"bar": "missed, with an error in a change of 31%, against a bar of 22% and 143% for predicting no change", "least_change_taken_as_resolved": "37%"}, "dielectric constant κ": {"bar": "missed, with an error in a change of 23%, against a bar of 15% and 40% for predicting no change", "least_change_taken_as_resolved": "27%"}, "mean bond length": {"bar": "missed, with an error in a change of 2.7% among films, against a bar of 2% and 22% for predicting no change", "least_change_taken_as_resolved": "4%"}, "mean coordination number": {"bar": "missed, with an error in a change of 13% (15% among films), against a bar of 10% and 69% for predicting no change", "least_change_taken_as_resolved": "17%"}}, "failed": {"refractive index": "an error in a change of 76%, against a bar of 3.5% and 18% for predicting no change"}}, "atoms_in_the_cell": {"C": 85, "Si": 15}, "density_g_per_cm3": 2.015, "youngs_modulus_gpa": 182.504, "mean_coordination": 3.2, "mean_bond_length_angstrom": 1.616, "formation_energy_ev_per_atom": 0.614, "pressure_gpa": -5.228, "bulk_modulus_gpa": 110.19, "shear_modulus_gpa": 74.555, "failures": [], "structure_from_the_learned_potential": {"cubic_cell_side_angstrom": 10.593, "positions_angstrom": {"C": [[9.455, 5.717, 0.952], [7.728, 5.057, 2.637], [8.633, 10.457, 3.298], [4.745, 3.977, 7.662], [1.865, 7.002, 3.633], [9.134, 5.663, 2.318], [1.694, 0.716, 9.868], [6.812, 5.612, 3.553], [6.076, 3.426, 7.57], [6.754, 3.754, 8.847], [1.704, 2.655, 4.282], [2.427, 8.062, 6.86], [4.308, 0.728, 8.874], [1.097, 6.749, 1.201], [6.876, 0.444, 8.369], [9.095, 0.451, 0.833], [9.962, 2.334, 9.63], [9.415, 0.287, 2.271], [5.177, 9.426, 7.613], [8.118, 9.072, 5.178], [4.407, 10.486, 3.935], [1.66, 7.535, 6.029], [0.205, 3.363, 9.174], [5.421, 9.473, 0.653], [8.798, 0.688, 6.857], [1.465, 4.058, 4.358], [7.615, 1.355, 9.451], [6.291, 2.572, 6.492], [5.518, 0.079, 8.297], [10.014, 2.625, 6.365], [7.305, 9.424, 6.47], [8.904, 1.948, 8.833], [6.324, 7.879, 4.061], [6.072, 8.775, 6.757], [10.253, 1.658, 5.346], [1.077, 6.994, 4.905], [5.987, 3.169, 2.423], [2.375, 5.244, 8.061], [5.378, 5.355, 3.403], [0.456, 5.708, 9.692], [3.055, 6.008, 3.687], [5.018, 3.991, 3.177], [8.823, 6.703, 7.204], [3.959, 9.208, 0.581], [7.131, 3.907, 1.756], [7.71, 10.482, 7.319], [4.945, 7.849, 3.728], [1.506, 3.053, 8.875], [4.009, 6.904, 9.222], [7.005, 6.656, 4.646], [8.985, 10.169, 4.7], [4.422, 6.424, 3.605], [7.202, 10.127, 3.155], [6.218, 8.694, 10.46], [3.307, 0.845, 3.926], [3.553, 1.839, 8.574], [6.258, 1.895, 5.454], [2.152, 1.791, 9.14], [2.294, 7.31, 0.56], [0.687, 1.631, 4.358], [2.747, 4.645, 3.881], [9.443, 0.515, 5.592], [10.212, 4.022, 6.1], [0.294, 4.66, 5.017], [7.086, 2.803, 9.845], [0.117, 6.128, 0.413], [10.399, 6.176, 4.665], [4.167, 9.074, 3.721], [9.157, 1.921, 7.396], [5.929, 1.782, 2.38], [1.731, 5.956, 9.171], [0.83, 6.661, 2.582], [3.029, 8.329, 1.224], [10.107, 4.699, 9.09], [6.812, 7.817, 9.73], [3.669, 3.17, 7.935], [2.407, 3.887, 8.165], [3.718, 3.581, 3.632], [7.113, 8.985, 4.059], [3.063, 2.285, 3.908], [6.939, 5.184, 9.244], [2.661, 6.774, 9.863], [7.592, 3.525, 0.499], [7.865, 0.623, 0.26], [10.225, 6.169, 3.148]], "Si": [[0.474, 1.025, 2.44], [3.152, 10.162, 9.808], [9.676, 5.213, 7.385], [3.591, 8.528, 8.199], [1.694, 10.549, 4.1], [7.298, 6.729, 8.251], [0.114, 1.126, 0.136], [2.515, 8.648, 3.049], [5.619, 6.373, 10.242], [4.12, 5.786, 7.655], [6.475, 0.236, 1.471], [8.535, 4.841, 10.254], [5.845, 6.9, 6.35], [8.727, 7.082, 5.442], [5.96, 0.887, 3.984]]}}, "structure_relaxed_by_dft": {"cubic_cell_side_angstrom": 10.593, "positions_angstrom": {"C": [[9.467, 5.7, 0.949], [7.729, 5.069, 2.636], [8.583, 10.461, 3.283], [4.751, 3.982, 7.651], [1.864, 7.036, 3.61], [9.136, 5.664, 2.318], [1.745, 0.736, 9.902], [6.811, 5.625, 3.549], [6.086, 3.432, 7.578], [6.745, 3.745, 8.869], [1.659, 2.692, 4.224], [2.453, 8.033, 6.895], [4.367, 0.758, 8.916], [1.1, 6.734, 1.189], [6.911, 0.43, 8.391], [9.13, 0.387, 0.817], [9.995, 2.327, 9.668], [9.41, 0.181, 2.259], [5.19, 9.425, 7.652], [8.067, 9.11, 5.167], [4.359, 10.499, 3.914], [1.693, 7.522, 6.032], [0.219, 3.354, 9.169], [5.431, 9.372, 0.638], [8.813, 0.689, 6.865], [1.461, 4.081, 4.356], [7.653, 1.337, 9.448], [6.279, 2.561, 6.5], [5.546, 0.068, 8.339], [10.04, 2.62, 6.36], [7.292, 9.43, 6.466], [8.949, 1.929, 8.848], [6.303, 7.895, 4.023], [6.072, 8.766, 6.773], [10.21, 1.682, 5.301], [1.091, 7.013, 4.902], [5.987, 3.185, 2.412], [2.338, 5.236, 7.982], [5.372, 5.356, 3.427], [0.458, 5.692, 9.668], [3.042, 6.028, 3.697], [5.018, 3.992, 3.203], [8.823, 6.722, 7.178], [4.024, 9.207, 0.656], [7.137, 3.903, 1.765], [7.716, 10.484, 7.321], [4.917, 7.851, 3.702], [1.522, 3.058, 8.86], [4.003, 6.9, 9.189], [6.995, 6.68, 4.633], [8.921, 10.2, 4.691], [4.41, 6.433, 3.605], [7.128, 10.199, 3.165], [6.263, 8.346, 0.036], [3.235, 0.849, 3.908], [3.584, 1.85, 8.577], [6.203, 1.913, 5.435], [2.187, 1.8, 9.141], [2.31, 7.266, 0.54], [0.601, 1.681, 4.243], [2.74, 4.663, 3.906], [9.401, 0.543, 5.567], [10.219, 4.035, 6.099], [0.281, 4.692, 5.031], [7.099, 2.791, 9.85], [0.126, 6.105, 0.405], [10.402, 6.194, 4.658], [4.131, 9.075, 3.716], [9.182, 1.923, 7.399], [5.848, 1.8, 2.305], [1.717, 5.944, 9.119], [0.826, 6.67, 2.566], [3.068, 8.262, 1.186], [10.102, 4.681, 9.06], [6.928, 7.86, 9.647], [3.678, 3.164, 7.92], [2.412, 3.879, 8.139], [3.709, 3.59, 3.632], [7.064, 9.012, 4.041], [3.023, 2.3, 3.849], [6.936, 5.219, 9.3], [2.656, 6.74, 9.833], [7.616, 3.511, 0.514], [7.907, 0.604, 0.239], [10.222, 6.178, 3.14]], "Si": [[0.463, 0.928, 2.51], [3.216, 10.237, 9.891], [9.684, 5.229, 7.361], [3.608, 8.554, 8.242], [1.69, 10.49, 4.357], [7.306, 6.679, 8.209], [0.171, 1.103, 0.176], [2.482, 8.714, 2.989], [5.528, 6.38, 10.345], [4.09, 5.791, 7.612], [6.471, 0.264, 1.401], [8.539, 4.818, 10.256], [5.857, 6.898, 6.368], [8.72, 7.113, 5.416], [5.884, 0.919, 3.938]]}}, "run_times": ["melt and quenches on learned NEPs in LAMMPS, and an anneal on PET-MAD-S 1.6, 6 runs (100 atoms): 3,713 to 5,406 s each on 4 vCPUs (AMD EPYC).", "r²SCAN+rVV10 relaxation in VASP, 5 runs (100 atoms): 421 to 1,536 s each on 16 vCPUs (AMD EPYC, Intel Xeon).", "a step, with no result, 3 runs: 61 to 72 s each on 16 vCPUs (AMD EPYC).", "r²SCAN+rVV10 elastic constants in VASP, 5 runs (100 atoms): 486 to 1,492 s each on 16 vCPUs (AMD EPYC, Intel Xeon).", "HSE06 levels in VASP, 3 runs (100 atoms): 71 to 106 s each on 16 vCPUs (AMD EPYC, Intel Xeon).", "r²SCAN optical spectrum in VASP, 3 runs (100 atoms): 410 to 621 s each on 16 vCPUs (AMD EPYC)."]}